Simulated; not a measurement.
{"formula": "NiFe2O4", "space_group": "Imma", "property": "relaxed structure and ground state", "method": {"name": "BEEF-vdW", "program": "VASP 6.6.1", "in_general": "The crystal is relaxed with density functional theory in VASP, a plane-wave PAW code, using BEEF-vdW, a nonlocal van der Waals functional that was trained on molecules, solids and surfaces, with spin. DFT starts from a learned potential's guess (PET-MAD or PET-OMat) where that lies near the starting structure, and from the starting structure too where the guess goes far. A few collinear magnetic orders are tried wherever a moment survives, and the relaxation keeps the starting symmetry unless such an order lowers it. All this is at 0 K, for perfectly ordered crystals, without zero-point energy, spin–orbit coupling or a Hubbard U. VASP gives the energies, forces and stresses, and our own optimiser moves the atoms and the cell, with the stress corrected for the finite cutoff.", "caveats": ["The ground state's runs didn't search the filling of the open d or f shell, so a state of lower energy, perhaps with a gap, may have been missed.", "The real crystal is a cubic inverse spinel, with Ni and Fe mixed on the octahedral sites. This is an ordered model of it, in Imma, whose a and b axes lie at 45° to the cube's."]}, "values": {"volume_Å3_per_atom": 10.6, "density_g_per_cm3": 5.25, "formation_energy_eV_per_atom": -1.203, "band_gap_eV": 0.0, "magnetic_order": "ferrimagnetic", "net_spin_moment_μB_per_formula_unit": 2.0, "largest_atomic_spin_moment_μB": 3.64}, "structure": {"cell": {"a": 5.949, "b": 5.968, "c": 8.36}, "sites": [["Ni", "4a", 0, 0, 0], ["Fe", "4c", 0.25, 0.25, 0.25], ["Fe", "4e", 0, 0.25, 0.6231], ["O", "8h", 0, 0.0122, 0.2484], ["O", "8i", 0.2411, 0.25, 0.0079]], "relaxed_in": "BEEF-vdW", "starting_structure": "a calculated one from the Materials Project", "before_relaxation": {"space_group": "Imma", "cell": {"a": 5.878, "b": 5.881, "c": 8.26}, "sites": [["Ni", "4a", 0, 0, 0], ["Fe", "4c", 0.25, 0.25, 0.25], ["Fe", "4e", 0, 0.25, 0.6225], ["O", "8h", 0, 0.0135, 0.2477], ["O", "8i", 0.2404, 0.25, 0.0084]]}}, "notes_on_the_results": {"notes": ["Relaxed NiFe₂O₄: space group Imma, 14 atoms in the primitive cell, 10.60 Å³ per atom, 5.25 g/cm³", "Neighbours: Ni has 6 O (4 at 2.07 and 2 at 2.08 Å) [NiO₆ octahedron, angles 87 to 93°]. Fe1 has 6 O (2 at 2.02 and 4 at 2.06 Å) [FeO₆ octahedron]. Fe2 has 4 O (2 at 1.89 and 2 at 1.90 Å) [FeO₄ tetrahedron]. O1 has 3 Fe (1 at 1.90 and 2 at 2.06 Å) and 1 Ni at 2.08 Å. O2 has 2 Fe at 1.89 and 2.02 Å and 2 Ni at 2.07 Å. The shortest Ni–Fe distance is 2.97 Å, Fe–Fe 2.97 Å and Ni–Ni 2.98 Å.", "Formation energy: −1.203 eV per atom, from ferromagnetic fcc Ni (space group Fm-3m), ferromagnetic bcc Fe (space group Im-3m) and O₂ molecules.", "Magnetism: ferrimagnetic, with a net moment of 2.00 μB per formula unit (μ₀M = 0.314 T). Spins are parallel out to 2.98 Å, and opposed in all of the Fe1–Fe2 pairs at 3.46 Å and in all of the Fe2–Ni pairs at 3.48 Å. The moments within atomic spheres, whose radii are about 0.4 of each atom's shortest bond and so grow with it, are Ni 1.44, Fe1 3.64, Fe2 −3.32, O1 0.12, O2 0.07 μB.", "This is the lowest state found from 19 collinear starts. On the structure relaxed from parallel spins, rougher runs with fewer k-points give the states these energies in meV per Ni or Fe atom, by the share of pairs that are opposed: this order (none of Fe1–Ni at 3.00 Å, all of Fe1–Fe2 at 3.50 Å and all of Fe2–Ni at 3.52 Å), −353; half of Fe1–Ni at 3.00 Å, all of Fe1–Fe2 at 3.50 Å and half of Fe2–Ni at 3.52 Å, −295; half of Fe1–Ni at 3.00 Å, half of Fe1–Fe2 at 3.50 Å and all of Fe2–Ni at 3.52 Å, −250; all of Fe1–Ni at 3.00 Å, all of Fe1–Fe2 at 3.50 Å and none of Fe2–Ni at 3.52 Å, −239; parallel, 0. With each relaxed and with the full k-points, this state lies 234 meV per Ni or Fe atom below the state whose large Fe spins are parallel. The list leaves out further states, from −234 up.", "Band gap (BEEF-vdW): none, or under 0.05 eV, as the valence and conduction bands touch or nearly do. The density of states at the Fermi level, averaged over about 0.1 eV, is 0.02 per eV per atom. Its spin polarisation is 5%, in favour of the minority spin. It is on the verge of being a half-metal, and isn't counted as one: the minority spin has a gap of 0.25 eV, with the Fermi level within 0.05 eV of its upper edge."]}, "run_times": {"this_calculation": ["VASP, BEEF-vdW single point, 19 runs (14 atoms): from 1.8 min (108 k-points, light settings) to 9.5 min (300 k-points, spin-polarised) on 16 vCPUs, summing to 80 min.", "VASP, BEEF-vdW single point, 4 runs (28 atoms, 54 k-points, spin-polarised, light settings): 2.5 to 5.4 min each on 32 vCPUs, summing to 15 min.", "The learned potential PET-OMat, finite-difference Hessian to precondition DFT's relaxation, 4 runs (14 atoms): 9 to 12 s each on 4 vCPUs (AMD EPYC), summing to 43 s.", "VASP, BEEF-vdW relaxation, 4 runs (14 atoms, spin-polarised): from 14 min (4×4×4 k-mesh, 5 steps) to 31 min (5×5×5 k-mesh, 5 steps) on 16 vCPUs, summing to 80 min.", "VASP, BEEF-vdW single point with band energies (14 atoms, 300 k-points, bands at 588 k-points, spin-polarised): 39 min on 16 vCPUs (Intel Xeon).", "Together these used 61 vCPU-hours."]}}